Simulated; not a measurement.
{"formula": "C9H12N2O7S", "space_group": "P-1", "property": "relaxed structure and formation energy", "method": {"name": "r²SCAN+rVV10", "program": "dft", "known_error": "On molecular and organic crystals with hydrogen in our tests, none with a Hubbard U, it put 14 formation energies 0.1 eV per atom below their measured enthalpies, and made volumes 5% too small, on average. Its competing phases and elements may have used any of our builds. Put on one zero, their energies agreed within 0.13 meV per atom in nine of ten, but about one magnetic run in fifty ended in another state."}, "notes": ["The hull is built from a list of measured and predicted phases of these elements, in the same method. Most of those were relaxed by a learned potential and then loosely by DFT, which in a few left the potential's cell as it was.", "The formation energy leaves out zero-point energy, which matters with so much hydrogen, and in our tests those of compounds rich in N–H bonds lay 0.06 to 0.19 eV per atom below their measured enthalpies.", "The cohesive energy is relative to free atoms, and not to free molecules.", "An organic compound can lie far above the hull and still keep, since its bonds change only over high barriers.", "The groups are judged by their atoms' distances, and leave out bonds to metals.", "A label such as C1 counts that element's sites, in the structure's order.", "The formation energy is relative to graphite, H₂ molecules, O₂ molecules, N₂ molecules and orthorhombic S₈.", "Our list of phases has no other structure of this formula, so none was compared.", "In a crystal of molecules, the gap in r²SCAN+rVV10 was typically 35 to 45% narrower than by G₀W₀ in our tests."], "values": {"formation_energy_eV_per_atom": -0.573, "energy_above_hull_meV_per_atom": 153, "cohesive_energy_eV_per_atom": 4.77, "band_gap_eV": 3.22, "gap_is_direct": false, "least_direct_gap_eV": 3.24, "density_g_per_cm3": 1.71, "volume_Å3_per_atom": 9.17, "magnetic_order": "none", "covalent_groups_of_non_metals_per_formula_unit": {"C7H5O6S": 1, "C2H7N2O": 1}, "dimensions_of_bonding": 0, "is_polar": false, "nearest_neighbours_Å": {"H–O": 0.99, "H–N": 1.01, "C–H": 1.08, "C–O": 1.23, "C–C": 1.38, "O–S": 1.46}, "neighbours": {"C1, C2 and C6": "1 H at 1.08 to 1.09 Å and 2 C at 1.38 to 1.40 Å (C–C–C 120°)", "C3": "1 O at 1.34 Å and 2 C at 1.40 and 1.41 Å", "C4": "2 C at 1.38 and 1.40 Å (120° apart) and 1 S at 1.77 Å", "C5": "3 C (1 at 1.40, 1 at 1.41 and 1 at 1.47 Å)", "C7": "2 O at 1.23 and 1.32 Å (123° apart) and 1 C at 1.47 Å", "C8": "2 H at 1.09 Å (107° apart), 1 N at 1.47 Å and 1 C at 1.51 Å (N–C–C 109°)", "C9": "1 O at 1.24 Å, 1 N at 1.33 Å (O–C–N 125°) and 1 C at 1.51 Å", "H1, H2, H7, H8 and H11": "1 C at 1.08 to 1.09 Å", "H3 and H12": "1 O at 0.99 to 1.00 Å, facing 1 O at 1.68 to 1.73 Å (O–H···O 148 to 159°)", "H4, H6 and H9": "1 N at 1.02 to 1.03 Å, facing 1 O at 1.76 to 1.81 Å (N–H···O 161 to 176°)", "H5 and H10": "1 N at 1.01 to 1.03 Å, facing 1 O at 2.03 to 2.16 Å (N–H···O 134 to 167°)", "O1 and O7": "1 H at 0.99 to 1.00 Å and 1 C at 1.32 to 1.34 Å", "O2, O3 and O5": "1 S at 1.46 to 1.48 Å", "O4 and O6": "1 C at 1.23 to 1.24 Å", "N1": "3 H at 1.03 Å and 1 C at 1.47 Å", "N2": "2 H at 1.01 and 1.02 Å (121° apart) and 1 C at 1.33 Å", "S": "3 O (2 at 1.46 and 1 at 1.48 Å) and 1 C at 1.77 Å"}, "lowest_mixture_of_other_formulas": [{"formula": "NH4HCO3", "space_group": "Pccn", "share_of_atoms": 0.645, "formation_energy_eV_per_atom": -0.965, "structure_is_from": "the Materials Project"}, {"formula": "C", "share_of_atoms": 0.226}, {"formula": "H2O", "space_group": "R-3", "share_of_atoms": 0.097, "formation_energy_eV_per_atom": -1.067, "structure_is_from": "the Materials Project"}, {"formula": "S", "share_of_atoms": 0.032}], "energy_above_that_mixture_meV_per_atom": 153}, "structure": {"cell": {"a": 7.983, "b": 8.431, "c": 9.442, "alpha": 66.08, "beta": 83.91, "gamma": 78.08}, "sites": [["C", "2i", -0.0075, 0.2436, 0.0911], ["C", "2i", 0.0439, 0.8898, 0.7714], ["C", "2i", 0.0924, 0.7214, 0.0437], ["C", "2i", 0.1632, 0.9928, 0.7671], ["C", "2i", 0.2066, 0.8299, 0.0409], ["C", "2i", 0.2397, 0.9661, 0.9014], ["C", "2i", 0.2942, 0.7934, 0.1826], ["C", "2i", 0.3533, 0.6456, 0.6228], ["C", "2i", 0.4206, 0.5861, 0.7833], ["H", "2i", 0.0213, 0.0859, 0.3328], ["H", "2i", 0.0838, 0.325, 0.0854], ["H", "2i", 0.135, 0.579, 0.2545], ["H", "2i", 0.1277, 0.6153, 0.5479], ["H", "2i", 0.1557, 0.5146, 0.7383], ["H", "2i", 0.2692, 0.4282, 0.6233], ["H", "2i", 0.3036, 0.7871, 0.5744], ["H", "2i", 0.3285, 0.0474, 0.9006], ["H", "2i", 0.4145, 0.3695, 0.095], ["H", "2i", 0.416, 0.2361, 0.2963], ["H", "2i", 0.4561, 0.62, 0.5456], ["H", "2i", 0.456, 0.8695, 0.2644], ["O", "2i", 0.0617, 0.5848, 0.173], ["O", "2i", 0.0709, 0.2992, 0.5433], ["O", "2i", 0.264, 0.072, 0.4783], ["O", "2i", 0.2847, 0.6611, 0.3025], ["O", "2i", 0.3641, 0.217, 0.6225], ["O", "2i", 0.3632, 0.466, 0.8922], ["O", "2i", 0.3849, 0.9124, 0.1719], ["N", "2i", 0.2178, 0.5468, 0.6323], ["N", "2i", 0.4609, 0.3315, 0.2032], ["S", "2i", 0.2181, 0.1553, 0.5889]], "relaxed_in": "r²SCAN+rVV10", "before_relaxation": {"source": "a measured one from the Crystallography Open Database", "space_group": "P-1", "cell": {"a": 8.128, "b": 8.591, "c": 9.713, "alpha": 64.32, "beta": 86.77, "gamma": 81.48}, "sites": [["C", "2i", 0.0009, 0.2405, 0.086], ["C", "2i", 0.0357, 0.8923, 0.7787], ["C", "2i", 0.0862, 0.7206, 0.047], ["C", "2i", 0.1576, 0.9928, 0.7729], ["C", "2i", 0.2039, 0.825, 0.0441], ["C", "2i", 0.2371, 0.9612, 0.9056], ["C", "2i", 0.2961, 0.7842, 0.1843], ["C", "2i", 0.3513, 0.6561, 0.6245], ["C", "2i", 0.4185, 0.5937, 0.7826], ["H", "2i", 0.0226, 0.084, 0.3119], ["H", "2i", 0.0862, 0.3066, 0.0828], ["H", "2i", 0.0974, 0.584, 0.2496], ["H", "2i", 0.1429, 0.6267, 0.5527], ["H", "2i", 0.1687, 0.5209, 0.7198], ["H", "2i", 0.263, 0.4634, 0.6105], ["H", "2i", 0.3073, 0.7817, 0.5838], ["H", "2i", 0.3161, 0.0337, 0.9028], ["H", "2i", 0.4189, 0.3569, 0.1126], ["H", "2i", 0.423, 0.2451, 0.2847], ["H", "2i", 0.4416, 0.641, 0.5568], ["H", "2i", 0.4517, 0.8643, 0.2492], ["O", "2i", 0.052, 0.5834, 0.1743], ["O", "2i", 0.0697, 0.2926, 0.5449], ["O", "2i", 0.2523, 0.0788, 0.4927], ["O", "2i", 0.2882, 0.6544, 0.3027], ["O", "2i", 0.3515, 0.2268, 0.6268], ["O", "2i", 0.3577, 0.4782, 0.8889], ["O", "2i", 0.3938, 0.9005, 0.1696], ["N", "2i", 0.2191, 0.5575, 0.6271], ["N", "2i", 0.4612, 0.3274, 0.2034], ["S", "2i", 0.2108, 0.1587, 0.5954]]}}, "measured": ["Measured at 199 K: a = 8.128 Å, b = 8.591 Å, c = 9.713 Å, α = 64.32°, β = 86.77° and γ = 81.48° (Ivanova and Spiteller, Journal of Molecular Structure, 2011; COD 1513165). The relaxed volume is 6.0% smaller. In the measured cell, the relaxed fractional coordinates put every atom but H within 0.19 Å of its measured place, and every H within 0.31 Å. A measured place of H is often rough, above all where it was found with X-rays, which hardly see H and put it too near the atom that it is bonded to."], "notes_on_the_results": {"notes": ["DFT reaches this structure both by itself and after a learned potential has taken the relaxation's first steps. No distortion of lower symmetry was looked for, except any that an order of spins or orbitals brings, so the crystal may be unstable against one.", "Its volume ends 6% smaller than in the measured structure from which it began. The calculation leaves out thermal and zero-point expansion.", "The strongest bonds, judged by their lengths, form separate C₇H₅O₆S and C₂H₇ON₂ groups, and the shortest contact between those is H–O at 1.73 Å. That joins two of one kind of part, and not parts of different kinds. Between atoms other than H it is O–O at 2.68 Å.", "No moments survive from a start with parallel spins.", "The band gap is indirect, from the zone-boundary point k = (0.5, 0, 0) to the zone-boundary point k = (0, 0.5, 0.5). The least direct gap lies at the zone-boundary point k = (0, 0.5, 0.5). Here k is in the reciprocal axes of the conventional cell."]}, "run_times": {"relaxation_and_ground_state": ["The learned potential PET-MAD, first guess at the structure, which DFT may not use (62 atoms): 31 s on 4 vCPUs (Intel Xeon).", "r²SCAN+rVV10 single point, 2 runs (62 atoms, 3×3×3 k-mesh, spin-polarised): 15 to 17 s each on 16 vCPUs (AMD EPYC).", "r²SCAN+rVV10 relaxation, 5 runs (62 atoms): from 15 s (3×3×3 k-mesh, 2 steps) to 50 s (3×3×3 k-mesh, 18 steps) on 16 vCPUs, summing to 2.4 min.", "r²SCAN+rVV10 single point with band energies, 3 runs (62 atoms, 3×3×3 k-mesh): from 11 s (bands at 15 k-points) to 29 s (bands at 107 k-points) on 16 vCPUs (AMD EPYC), summing to 62 s.", "Together these used 66 vCPU-minutes."]}}